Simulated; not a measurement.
{"material": "amorphous SiO₂/largely crystalline HfO₂ with an oxide layer of 75% Y and 25% Gd", "family": "dipole layers between amorphous silica and largely crystalline hafnia", "design": {"dopant": "Y", "codopant": "Gd", "share": 25}, "added_cations_1e14_per_cm2": {"Gd": 1.81, "Y": 5.44}, "method": "Learned potentials made this structure. NEP89 quenched the two films, and PET-MAD relaxed them, and then, with every mass set to 25 u, melted the middle of the stack at 5000 K, held it at 3200 K for 4.5 ps, cooled it to 1400 K in 9 ps and then to 100 K, and relaxed it. r²SCAN in VASP at 420 eV (PAW, Γ point, dipole correction) then relaxed it for up to 12 steps, towards 0.12 eV/Å. Atoms tagged 0 stayed where the potentials put them, and those tagged 2 moved as one body. A threshold shift is the vacuum step of a blank, which is the same stack with a layer of HfO₂, less this stack's. The learned potential is poor for open 4f shells, so it melted Y in place of Gd, and only the DFT relaxation tells the two apart. There Gd is trivalent, with its 4f electrons held in the core, so their levels are left out of the gap. Our DFT code has no PAW file of Eu, Gd or Yb with 4f in the core, so VASP calculated these cells. The undoped ones are our DFT code's.", "check_against_measurements": "This method missed its check: for six elements, differences between mean shifts were 0.32 V off, where 0.25 was allowed and predicting no change gives 0.44. That supports a large change's direction, and not its size. The other quantities are unchecked. Measured with Gd alone, in other stacks: about −0.35 V from a cap of unknown dose, though +0.11 V without the gate's silicon overlayer (Caraveo-Frescas et al., Applied Physics Letters, 2012). Measured with Y alone, in other stacks: −0.14 V for 0.1 nm of its oxide, and −0.22 V for 0.7 nm (Zheng et al., IEEE Transactions on Electron Devices, 2022).", "limits": "There is no silicon channel, gate metal or fixed charge, and the layer was put at the interface by hand. The potentials have no explicit long-range electrostatics. PET-MAD's energies favour large dipoles more than r²SCAN's do, so it probably exaggerates differences between layers. The slab's free faces can set its gap. The melt's height is fixed by an assumed volume for each oxide, which the added thickness mostly repeats.", "note": "This is one small glass. Its step scatters from glass to glass by 0.6 to 1.2 V, depending on the layer, so only the mean of many is a prediction. A state's shares are of its weight inside VASP's PAW spheres, and another division would give other shares.", "zero_of_the_shifts": "The blank only adds HfO₂ to HfO₂, which should shift nothing, yet its vacuum step lies 0.26 ± 0.05 V from that of the stack with no layer, for an unknown cause. So the zero of these shifts is unsure by about that much, and those from the blank were mostly more negative than the measured ones.", "threshold_shift_of_all_cells_V": {"mean": -0.417, "standard_error": 0.066, "cells": 128, "mean_from_the_stack_with_no_layer": -0.152}, "r2SCAN": {"vacuum_step_hafnia_less_silica_eV": -1.589, "slab_gap_eV": 4.025, "highest_filled_state_shares": {"Si": 0.0, "O": 0.93, "Hf": 0.03, "Y": 0.03, "Gd": 0.01}, "lowest_empty_state_shares": {"Si": 0.0, "O": 0.16, "Hf": 0.82, "Y": 0.02, "Gd": 0.0}, "threshold_shift_V": -0.206, "largest_force_left_eV_per_angstrom": 0.163, "dopants": {"Gd": {"effective_coordination_number": 5.41, "oxygen_bond_angstrom": 2.289, "share_of_its_oxygens_on_Si": 0.27, "share_of_its_oxygens_on_Hf": 0.91}, "Y": {"effective_coordination_number": 5.13, "oxygen_bond_angstrom": 2.274, "share_of_its_oxygens_on_Si": 0.32, "share_of_its_oxygens_on_Hf": 0.79}}, "Si_O_Si_bridges": 42, "oxygens_on_one_Si": 12, "O_O_bonds": 0}, "structure_from_the_learned_potentials": {"cell_angstrom": [10.5, 10.5, 29.0], "elements": "Si O O Si O O Si O O O O O O O O O O O Si Si O Si O O O O Si Si O O Si O O Si Si O Si O Si Si O O O O Si Si O O O O O O O Si Si O O O Si Si Si O O Si O O O Si O O O Si O O O O Hf O O O O Hf O O O O Hf O O O O O O Hf O Hf O O Hf O O O O Hf Hf Hf Hf Hf O Hf Hf Hf Hf O Hf Hf Hf O Hf O O O O Hf O Hf O O O O O O O O O O Hf O O Hf O Hf O O Y Y O Y Gd O O Y Y O O O O O O Gd O O O Y", "tags": "00100110100011011001000010011011101100100111100001101101110010010111010111121121111211222212122221221222112121112122112211122111221212221122211211111111111111111111", "positions_angstrom": [[9.808, 4.388, 6.134], [6.827, 3.411, 7.928], [1.056, 5.765, 12.392], [0.954, 9.727, 6.582], [6.502, 7.398, 5.586], [5.105, 6.712, 9.862], [3.008, 4.515, 9.366], [2.878, 5.903, 8.49], [8.445, 7.671, 9.885], [0.759, 0.532, 5.596], [5.803, 4.938, 6.138], [9.678, 7.114, 7.59], [6.965, 1.679, 14.952], [3.184, 0.991, 9.39], [9.866, 4.404, 7.749], [3.101, 8.368, 9.356], [0.429, 3.264, 13.615], [4.779, 7.23, 7.423], [6.358, 0.833, 6.57], [9.102, 1.727, 10.877], [8.28, 4.0, 5.74], [10.03, 7.358, 6.027], [0.396, 3.266, 5.642], [7.738, 0.859, 7.469], [6.118, 4.314, 10.438], [0.888, 8.255, 5.901], [6.811, 3.658, 6.332], [0.104, 6.609, 11.365], [4.745, 1.27, 11.679], [4.859, 0.7, 7.286], [10.423, 4.236, 9.286], [2.78, 8.599, 14.473], [5.309, 4.293, 14.012], [3.263, 0.778, 7.72], [5.81, 3.312, 9.171], [3.612, 4.847, 10.886], [3.914, 7.117, 8.766], [10.159, 9.804, 7.604], [6.236, 0.863, 10.892], [6.037, 6.415, 6.781], [4.265, 3.652, 8.747], [5.919, 6.186, 12.302], [5.992, 1.754, 9.561], [10.305, 5.639, 10.078], [5.116, 5.522, 10.957], [0.844, 1.93, 6.447], [7.196, 6.24, 7.94], [6.655, 10.052, 5.589], [10.175, 5.834, 5.46], [2.243, 1.901, 11.914], [1.538, 3.824, 9.34], [2.39, 1.992, 7.01], [0.969, 7.935, 10.899], [3.218, 0.92, 11.018], [7.415, 8.677, 5.983], [10.136, 1.358, 12.085], [2.813, 9.909, 11.473], [3.481, 7.508, 11.845], [9.21, 0.554, 8.116], [8.287, 7.394, 8.358], [0.95, 1.849, 12.953], [6.299, 2.237, 5.725], [8.869, 8.301, 5.339], [2.538, 8.356, 10.904], [10.222, 1.77, 7.646], [7.137, 6.109, 14.821], [7.58, 1.621, 11.553], [5.771, 5.794, 13.987], [7.6, 8.695, 7.625], [9.103, 0.57, 9.731], [2.43, 9.941, 7.25], [8.472, 5.789, 15.7], [6.372, 10.137, 19.997], [5.666, 7.45, 18.938], [6.02, 2.223, 19.377], [6.113, 8.763, 23.65], [4.127, 2.83, 19.91], [2.83, 4.731, 20.046], [2.614, 8.766, 23.652], [1.736, 8.222, 16.698], [2.278, 10.314, 20.044], [2.943, 6.95, 15.648], [6.879, 0.631, 17.596], [4.359, 6.36, 21.648], [4.675, 6.856, 14.505], [6.068, 5.112, 20.039], [4.358, 2.363, 23.224], [9.611, 6.324, 23.609], [0.861, 9.085, 21.839], [2.611, 3.511, 23.661], [0.873, 5.019, 17.953], [6.109, 1.07, 23.595], [2.452, 2.289, 18.978], [2.612, 10.2, 22.118], [0.853, 1.115, 21.639], [6.113, 10.201, 22.122], [4.357, 1.11, 21.638], [0.283, 7.857, 18.897], [9.612, 10.204, 22.125], [9.613, 8.768, 23.656], [9.602, 5.233, 19.873], [4.362, 9.083, 21.833], [7.862, 1.114, 21.642], [4.363, 7.617, 23.228], [2.276, 8.955, 18.584], [7.815, 0.963, 19.543], [0.859, 2.362, 23.229], [0.286, 5.256, 14.086], [6.106, 3.511, 23.651], [0.996, 6.19, 19.547], [9.586, 3.95, 18.077], [0.746, 1.105, 19.401], [7.864, 7.617, 23.229], [7.998, 8.514, 18.168], [6.109, 4.951, 22.128], [2.61, 4.952, 22.134], [4.386, 5.953, 19.214], [3.922, 9.664, 17.688], [0.862, 7.619, 23.234], [9.609, 1.072, 23.599], [1.209, 0.972, 14.291], [0.899, 10.425, 17.782], [4.456, 0.165, 14.402], [9.611, 4.954, 22.135], [7.864, 6.363, 21.647], [7.095, 10.137, 15.12], [9.543, 10.446, 19.981], [9.52, 2.384, 19.338], [7.862, 3.837, 21.842], [7.865, 9.086, 21.836], [3.631, 5.986, 17.269], [2.612, 6.324, 23.605], [4.322, 2.386, 16.127], [2.607, 1.069, 23.59], [0.86, 3.838, 21.847], [6.114, 6.321, 23.599], [6.05, 2.475, 17.295], [1.906, 5.292, 15.218], [4.357, 3.834, 21.836], [7.859, 2.365, 23.228], [9.609, 3.514, 23.661], [5.975, 9.232, 18.1], [9.015, 10.293, 15.647], [0.857, 6.365, 21.651], [7.513, 7.983, 11.693], [2.558, 3.826, 17.092], [7.938, 3.089, 17.14], [7.739, 6.667, 19.362], [9.874, 8.664, 16.993], [8.36, 5.674, 17.337], [4.564, 3.865, 18.25], [9.406, 2.1, 15.364], [5.074, 2.187, 14.017], [9.102, 4.408, 15.053], [0.28, 2.777, 16.88], [9.549, 3.13, 10.164], [6.305, 9.792, 10.898], [6.844, 9.108, 13.477], [9.709, 6.818, 15.379], [4.525, 8.814, 13.221], [2.789, 7.28, 19.552], [9.332, 6.919, 12.319], [6.071, 8.893, 16.168], [2.685, 10.358, 15.638]]}, "structure_after_r2SCAN": {"cell_angstrom": [10.5, 10.5, 29.0], "elements": "Si O O Si O O Si O O O O O O O O O O O Si Si O Si O O O O Si Si O O Si O O Si Si O Si O Si Si O O O O Si Si O O O O O O O Si Si O O O Si Si Si O O Si O O O Si O O O Si O O O O Hf O O O O Hf O O O O Hf O O O O O O Hf O Hf O O Hf O O O O Hf Hf Hf Hf Hf O Hf Hf Hf Hf O Hf Hf Hf O Hf O O O O Hf O Hf O O O O O O O O O O Hf O O Hf O Hf O O Y Y O Y Gd O O Y Y O O O O O O Gd O O O Y", "tags": "00100110100011011001000010011011101100100111100001101101110010010111010111121121111211222212122221221222112121112122112211122111221212221122211211111111111111111111", "positions_angstrom": [[9.808, 4.388, 6.134], [6.827, 3.411, 7.928], [1.027, 5.776, 12.322], [0.954, 9.727, 6.582], [6.502, 7.398, 5.586], [5.072, 6.713, 9.882], [2.98, 4.495, 9.334], [2.878, 5.903, 8.49], [8.422, 7.615, 9.907], [0.759, 0.532, 5.596], [5.803, 4.938, 6.138], [9.678, 7.114, 7.59], [6.257, 1.761, 14.95], [3.168, 1.003, 9.354], [9.866, 4.404, 7.749], [3.04, 8.365, 9.29], [0.179, 3.306, 13.314], [4.779, 7.23, 7.423], [6.358, 0.833, 6.57], [9.098, 1.67, 10.858], [8.28, 4.0, 5.74], [10.03, 7.358, 6.027], [0.396, 3.266, 5.642], [7.738, 0.859, 7.469], [6.104, 4.33, 10.431], [0.888, 8.255, 5.901], [6.811, 3.658, 6.332], [0.054, 6.575, 11.287], [4.699, 1.141, 11.623], [4.859, 0.7, 7.286], [10.408, 4.183, 9.268], [2.506, 8.552, 14.454], [5.016, 4.077, 13.834], [3.263, 0.778, 7.72], [5.81, 3.315, 9.171], [3.557, 4.802, 10.865], [3.914, 7.117, 8.766], [10.159, 9.804, 7.604], [6.245, 0.84, 10.885], [6.037, 6.415, 6.781], [4.265, 3.652, 8.747], [5.694, 6.143, 12.332], [5.995, 1.77, 9.591], [10.271, 5.594, 10.027], [5.044, 5.485, 10.937], [0.844, 1.93, 6.447], [7.196, 6.24, 7.94], [6.655, 10.052, 5.589], [10.175, 5.834, 5.46], [2.284, 1.972, 11.855], [1.524, 3.787, 9.297], [2.39, 1.992, 7.01], [0.798, 7.962, 10.809], [3.164, 0.887, 10.961], [7.415, 8.677, 5.983], [10.195, 1.21, 11.975], [2.617, 9.921, 11.374], [3.268, 7.465, 11.719], [9.21, 0.554, 8.116], [8.287, 7.394, 8.358], [0.893, 1.922, 12.84], [6.299, 2.237, 5.725], [8.869, 8.301, 5.339], [2.375, 8.378, 10.796], [10.222, 1.77, 7.646], [6.643, 6.009, 14.831], [7.594, 1.588, 11.567], [5.372, 5.6, 13.931], [7.6, 8.695, 7.625], [9.079, 0.523, 9.715], [2.43, 9.941, 7.25], [8.061, 5.691, 15.539], [5.832, 9.991, 19.73], [5.137, 7.278, 18.769], [5.467, 2.053, 19.084], [5.53, 8.591, 23.375], [3.611, 2.724, 19.611], [2.282, 4.575, 19.782], [2.031, 8.594, 23.377], [1.146, 8.033, 16.513], [1.686, 10.144, 19.8], [2.405, 6.827, 15.516], [6.214, 0.439, 17.286], [3.776, 6.188, 21.372], [4.15, 6.519, 14.415], [5.431, 4.869, 19.782], [3.774, 2.191, 22.948], [9.028, 6.152, 23.333], [0.278, 8.913, 21.563], [2.028, 3.339, 23.386], [0.321, 4.845, 17.778], [5.526, 0.898, 23.319], [1.9, 2.128, 18.766], [2.028, 10.028, 21.843], [0.27, 0.943, 21.364], [5.53, 10.029, 21.846], [3.774, 0.938, 21.363], [-0.318, 7.708, 18.663], [9.029, 10.032, 21.849], [9.03, 8.596, 23.381], [9.041, 5.066, 19.67], [3.779, 8.911, 21.557], [7.278, 0.942, 21.367], [3.78, 7.445, 22.953], [1.674, 8.788, 18.351], [7.25, 0.838, 19.294], [0.276, 2.19, 22.953], [-0.161, 5.25, 13.787], [5.523, 3.339, 23.376], [0.421, 6.07, 19.309], [9.059, 3.789, 17.937], [0.194, 0.952, 19.176], [7.281, 7.445, 22.954], [7.424, 8.355, 17.909], [5.526, 4.779, 21.852], [2.027, 4.78, 21.859], [3.806, 5.833, 19.008], [3.38, 9.465, 17.54], [0.279, 7.447, 22.958], [9.026, 0.9, 23.324], [1.415, 1.155, 14.147], [0.366, 10.287, 17.557], [4.362, 0.005, 14.307], [9.028, 4.782, 21.86], [7.281, 6.191, 21.371], [6.408, 10.147, 15.046], [8.96, 10.288, 19.704], [8.979, 2.228, 19.178], [7.279, 3.665, 21.566], [7.282, 8.914, 21.561], [3.09, 5.885, 17.099], [2.028, 6.152, 23.33], [3.611, 2.073, 15.947], [2.024, 0.897, 23.314], [0.277, 3.666, 21.571], [5.531, 6.149, 23.324], [5.475, 2.32, 16.988], [1.324, 5.216, 15.088], [3.774, 3.662, 21.561], [7.276, 2.193, 22.953], [9.026, 3.342, 23.386], [5.427, 9.032, 17.888], [8.389, 10.399, 15.49], [0.274, 6.193, 21.376], [7.418, 7.967, 11.701], [1.915, 3.64, 16.851], [7.401, 2.919, 17.026], [7.216, 6.518, 19.109], [9.325, 8.644, 16.72], [7.943, 5.491, 17.16], [3.992, 3.678, 17.907], [8.624, 2.09, 15.247], [4.288, 2.104, 13.819], [8.65, 4.354, 14.776], [-0.32, 2.635, 16.687], [9.545, 3.078, 10.153], [6.406, 9.776, 10.812], [6.608, 9.012, 13.443], [9.227, 6.774, 15.201], [4.305, 8.511, 13.276], [2.194, 7.136, 19.343], [9.262, 6.699, 12.32], [5.486, 8.683, 15.943], [2.496, 10.364, 15.589]]}, "run_times": ["melt and quench of 2 cells with the learned potential PET-MAD, 64 runs (164 atoms): 2,762 to 4,802 s each on 4 vCPUs (AMD EPYC, Intel Xeon).", "r²SCAN relaxation in VASP, 128 runs (164 atoms): 996 to 7,577 s each on 16 vCPUs (AMD EPYC, Intel Xeon).", "HSE06 single point in VASP, 4 runs (164 atoms): 1,537 to 2,194 s each on 16 vCPUs (AMD EPYC, Intel Xeon)."]}